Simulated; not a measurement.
{"formula": "Na3Dy2HoS6", "space_group": "C2/m", "property": "band gap", "method": {"name": "HSE06, without phonons or spin–orbit coupling", "program": "our DFT code", "known_error": "In our tests on six semiconductors with 4f electrons in the core, HSE06's gap was narrower than the measured one, mostly an edge of absorption, by 0.35 eV on average and by up to 0.6."}, "notes": ["HSE06's band edges were sought on its k-mesh, at points where the ground state's bands lie at or near their edges, and where its own levels pointed to a narrower gap. So a place that symmetry doesn't fix is usually taken from those bands, and is only rough.", "Real 4f levels can lie within the gap, and absorb light below it.", "Coordinates of k are in the reciprocal axes of the conventional cell.", "The remaining notes are on the crystal's structure and ground state.", "Dy and Ho are calculated as trivalent, with their 4f electrons held in the core, so those moments and levels are left out. Their PAW files are pslibrary's, regenerated with an added f projector that was set by agreement with VASP."], "values": {"band_gap_eV": 3.2, "gap_type": "indirect", "valence_top_at": "Γ", "conduction_bottom_at": "zone-boundary point k = (0.5, 0.5, −0.5)", "least_direct_gap_eV": 3.6, "least_direct_gap_at": "near k = (0, 0.85, 0)"}, "structure": {"cell": {"a": 6.863, "b": 11.888, "c": 7, "beta": 109.08}, "sites": [["Na", "2a", 0, 0, 0], ["Na", "4g", 0, 0.3333, 0], ["Dy", "4h", 0, 0.1666, 0.5], ["Ho", "2d", 0, 0.5, 0.5], ["S", "4i", 0.2438, 0, 0.7278], ["S", "8j", 0.2421, 0.3339, 0.7279]], "relaxed_in": "r²SCAN", "starting_structure": "a calculated one from the Alexandria database"}, "ground_state": {"method": "r²SCAN", "program": "our DFT code", "energy_above_hull_meV_per_atom": 0, "band_gap_eV": 2.67, "magnetic_order_without_4f_moments": "none"}, "run_times": {"this_property": ["Our DFT code, HSE06 single point with band energies (12 atoms, 36 k-points, bands at 4 k-points): 2.3 min on 16 vCPUs (Intel Xeon)."]}}